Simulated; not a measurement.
{"formula": "LaSc2Ag2", "space_group": "P4/mbm", "property": "altermagnetism and spin splitting", "method": {"name": "r²SCAN", "program": "dft", "known_error": "Its classing of a given order agreed with a second analysis for all 137 antiferromagnets in our tests, so it is as sure as the calculated order and structure."}, "notes": ["In the calculated order, spins are opposed in all of the Sc–Sc pairs at 3.59 Å and in none at 3.68 Å. The real crystal's pattern can be another."], "caution": "The crystal's structure or ground state is in some doubt; see the notes after the results.", "values": {"is_altermagnet": false, "largest_spin_moment_within_a_sphere_μB": 0.15}, "structure": {"cell": {"a": 8.171, "c": 3.594}, "sites": [["La", "2a", 0, 0, 0], ["Sc", "4h", 0.1594, 0.6594, 0.5], ["Ag", "4g", 0.3747, 0.8747, 0]], "relaxed_in": "r²SCAN", "starting_structure": "a calculated one from the Alexandria database"}, "ground_state": {"method": "r²SCAN", "program": "dft", "energy_above_hull_meV_per_atom": 121, "magnetic_order": "antiferromagnetic"}, "notes_on_the_results": {"notes": ["It isn't an altermagnet, since a translation takes one spin's atoms to the other's, which makes the two spins' bands the same at every k-point. None of the orders that were searched is one.", "The remaining notes are on the crystal's structure and ground state.", "Only some starts reach its moments, and DFT often gives such a metal moments that the real one lacks, so this one's may not be real."]}}